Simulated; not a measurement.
{"formula": "Ca2Au5Sn", "space_group": "I4mm", "property": "electric field gradients and quadrupole couplings", "method": {"name": "r²SCAN", "program": "dft", "known_error": "These runs use's own PAW data, which differ from the ground state's."}, "notes": ["The gradients are for atoms at rest. Vzz is the tensor's principal value of largest size. A coupling is the size of eQVzz/h, for the isotope's tabulated quadrupole moment Q (Stone, IAEA, INDC(NDS)-0833, 2021). A site's number counts its element's sites in the structure's order.", "Spin–orbit coupling is left out, which can move the gradients at and beside Au and Sn. In our tests it moved some heavy elements' by next to nothing, and Bi's in Bi₂Se₃ by over half."], "caution": "Some of these results are doubtful; see the notes after them.", "structure": {"cell": {"a": 6.634, "c": 8.2}, "sites": [["Ca", "4b", 0, 0.5, 0], ["Au", "2a", 0, 0, -0.0027], ["Au", "8c", 0.2141, 0.2141, 0.7458], ["Sn", "2a", 0, 0, 0.3298]], "relaxed_in": "r²SCAN", "starting_structure": "a calculated one from the Alexandria database"}, "values": {"sites": {"Ca": {"Vzz_1e21_V_per_m2": 1.13, "asymmetry": 0.83, "isotope": "43Ca", "quadrupole_coupling_size_MHz": 1.11, "highest_NQR_line_MHz": 0.221}, "Au1": {"Vzz_1e21_V_per_m2": -9.78, "asymmetry": 0.0, "Vzz_axis": "along c (towards a neighbouring Sn)", "isotope": "197Au", "quadrupole_coupling_size_MHz": 129, "highest_NQR_line_MHz": 64.7}, "Au2": {"Vzz_1e21_V_per_m2": -16.0, "asymmetry": 0.99, "isotope": "197Au", "quadrupole_coupling_size_MHz": 211, "highest_NQR_line_MHz": 122}, "Sn": {"Vzz_1e21_V_per_m2": 3.66, "asymmetry": 0.0}}}, "ground_state": {"method": "r²SCAN", "program": "dft", "energy_above_hull_meV_per_atom": 120, "magnetic_order": "none"}, "notes_on_the_results": {"notes": ["By Löwdin's projections in the DFT code, Au1's d orbitals hold 9.74 electrons, and dxy + dx²−y² − (dxz + dyz)/2 − dz² is +0.05, with z along the axis of Vzz; Au2's d orbitals hold 9.72 electrons, and dxy + dx²−y² − (dxz + dyz)/2 − dz² is +0.03, with z along the axis of Vzz. These counts move charge from anions to cations, so they compare only between sites with like neighbours, and to about 0.03 electron. A positive imbalance makes Vzz more positive, but uneven p orbitals, which aren't counted, often outweigh it.", "The gradient at Au1 and Au2 is less sure than the known error says. Those of linear gold(I) were 11 to 38% too small, and those of square-planar gold(III) up to 1.9 mm/s off, most of all where the measured one is near zero.", "At Ca and Sn, a coarser mesh of k-points may change the gradient by up to a quarter, or by 0.04 × 10²¹ V/m² where it is small.", "Where the asymmetry is near 1, Vzz's sign and axis say little.", "The remaining notes are on the crystal's structure and ground state.", "The crystal's relaxation moved far from the starting structure."]}, "run_times": {"this_property": ["r²SCAN single point with electric field gradients (8 atoms, 13×13×13 k-mesh): 54 s on 4 vCPUs (Intel Xeon).", "r²SCAN single point with electric field gradients on a coarser k-mesh as a check (8 atoms, 10×10×10 k-mesh): 80 s on 4 vCPUs (Intel Xeon).", "r²SCAN single point (8 atoms, 8×8×8 k-mesh): 43 s on 4 vCPUs (Intel Xeon).", "Together these used 12 vCPU-minutes."]}}